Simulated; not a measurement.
{"formula": "AlAs", "space_group": "F-43m", "property": "a first look at the phonon spectrum and its stability", "method": {"name": "harmonic phonons in a learned potential, starting from the crystal as relaxed in r²SCAN", "program": "the learned potential PET-MAD", "settings": {"potential": "PET-MAD"}, "run_in": "PET-MAD", "by_quantity": ["standard entropy: PET-MAD, harmonic, on a structure that the potential relaxed and DFT didn't, at 298 K", "heat capacity: PET-MAD, harmonic, at constant volume, on a structure that the potential relaxed and DFT didn't, at 298 K", "highest phonon at Γ without LO–TO splitting: PET-MAD, harmonic, on a structure that the potential relaxed and DFT didn't"], "in_general": "The potential, and not DFT, relaxes the crystal. Force constants come from moving each atom in a supercell. A potential has no electric fields or spins, so the LO–TO splitting is missing. In PET-MAD, 14 of 217 non-magnetic crystals known at room temperature have imaginary modes, and nine in ten of the stable ones' entropies lie within 8% of measured ones (CRC Handbook; Robie and Hemingway, 1995). The potential gives the forces, and no DFT is run. Our own scripts relax the crystal, and find the force constants and frequencies at the calculated wavevectors. phonopy interpolates, and the scripts sum over its modes."}, "notes": ["Harmonic phonons in the learned potential PET-MAD, which learned r²SCAN, from moving each atom in a supercell at least 16 Å across. The potential itself relaxed the crystal, to 22.92 Å³ per atom, and every value here is for that structure, which DFT didn't relax. The potential has no electric fields, so a polar insulator's LO–TO splitting is missing, and the top of its spectrum may be too low.", "Dispersion: every mode's frequency in cm⁻¹ along three lines from Γ, in the reciprocal axes of the conventional cell, up to the wave that doubles the primitive cell. A point with * is interpolated."], "values": {"has_no_imaginary_phonon_by_a_learned_potential": true, "lowest_optical_phonon_at_Γ_(negative_if_imaginary)_by_a_learned_potential_in_cm⁻¹": 353, "highest_phonon_at_Γ_without_the_LO_shift_by_a_learned_potential_in_cm⁻¹": 353, "lowest_phonon_among_the_waves_that_double_the_cell_(negative_if_imaginary)_by_a_learned_potential_in_cm⁻¹": 74, "most_imaginary_phonon_(negative_or_0_if_there_is_none)_by_a_learned_potential_in_cm⁻¹": 0, "top_of_the_phonon_spectrum_by_a_learned_potential_in_cm⁻¹": 397, "mean_phonon_frequency_by_a_learned_potential_in_cm⁻¹": 235, "ratio_of_the_lowest_phonon_gap's_upper_edge_to_its_lower_(1_if_there_is_no_gap)_by_a_learned_potential": 1.5, "zero-point_energy_by_a_learned_potential_in_meV_per_atom": 43.7, "vibrational_entropy_at_298_K_by_a_learned_potential_in_J/(K·mol_of_atoms)": 27.2, "harmonic_heat_capacity_at_298_K_by_a_learned_potential_in_J/(K·mol_of_atoms)": 22.0}, "structure": {"cell": {"a": 5.678}, "sites": [["Al", "4a", 0, 0, 0], ["As", "4c", 0.25, 0.25, 0.25]], "relaxed_in": "r²SCAN", "starting_structure": "a measured one from the Crystallography Open Database"}, "notes_on_the_results": {"notes": ["Stability: no mode is imaginary at the wavevectors that were calculated, and the interpolation finds none between them, though it can miss a weak instability to a uniform strain.", "At Γ the optical modes are at 353 (×3) cm⁻¹. The whole spectrum's top is 397 cm⁻¹.", "On the zone's boundary, where a wave doubles the cell, the lowest mode at each point is 74 cm⁻¹ at L and 103 cm⁻¹ at X. The softest has 74% of its kinetic energy on As and 26% on Al, and moves the atoms mostly across the wavevector.", "Branches, with each element's share of their kinetic energy: 3 from 0 to 213 cm⁻¹ (80% As, 20% Al); 3 from 320 to 397 cm⁻¹ (80% Al, 20% As). The gap between them is 107 cm⁻¹ wide, and the frequency of its upper edge is 1.50 times that of its lower edge.", "The mean frequency is 235 cm⁻¹. By element it is 297 for Al and 173 for As. At 298 K the root-mean-square displacement along one axis is 0.095 Å for Al and 0.089 Å for As.", "The zero-point energy is 43.7 meV per atom, and the vibrational free energy, with it, is 3 meV per atom at 298 K, −110 at 600 K and −318 at 1000 K. At 298 K the entropy is 27.2 and the heat capacity at constant volume 22.0 J/(K·mol of atoms), which is 88% of 3R. These leave out anharmonicity, thermal expansion and any part of the electrons or spins.", "Along (ζ, 0, 0), ζ = 0: 0 (×3), 353 (×3); ζ = 1/4*: 47 (×2), 78, 347 (×2), 374; ζ = 1/2: 86 (×2), 145, 330 (×2), 396; ζ = 3/4*: 102 (×2), 194, 320 (×2), 392; ζ = 1: 103 (×2), 213, 321 (×2), 386.", "Along (ζ, ζ, 0), ζ = 0: as above; ζ = 1/4*: 46, 74, 112, 345, 347, 379; ζ = 1/2: 88, 130, 176, 332, 333, 359; ζ = 3/4*: 104, 139, 198, 321, 324, 360; ζ = 1: 103 (×2), 213, 321 (×2), 386.", "Along (ζ, ζ, ζ), ζ = 0: as above; ζ = 1/8*: 33 (×2), 77, 349 (×2), 369; ζ = 1/4: 60 (×2), 144, 342 (×2), 387; ζ = 3/8*: 73 (×2), 193, 338 (×2), 380; ζ = 1/2: 74 (×2), 212, 339 (×2), 368."]}, "run_times": {"this_calculation": ["The learned potential PET-MAD, relaxation, and finite-displacement phonons in a supercell (128 atoms, 12 displacements): 18 s on 4 vCPUs (AMD EPYC).", "phonopy, phonon spectrum and thermal properties from given force constants (2 atoms): 1 s on 4 vCPUs (AMD EPYC).", "phonopy, phonon dispersion from given force constants (2 atoms): 1 s on 4 vCPUs (AMD EPYC).", "Together these used 80 vCPU-seconds."]}}